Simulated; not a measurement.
{"series": "Grain boundaries in V (bcc): symmetric tilt about [1-10]", "what_changes": "the tilt angle, which is 0° on (001)", "about": "These values are gathered from the members' own records, and the series may have further members that aren't given here. A pair of members is compared in the methods that have both. The methods disagree on it if two put it in opposite orders, each by more than any stated margin, and it's otherwise too close to tell if one is within that margin. Signs are counted likewise. A percentage is null where the mean size is within the margin. Agreement between methods doesn't show that they're right.", "quantities": [{"quantity": "the boundary's energy, in J/m²"}, {"quantity": "the work of separation, in J/m²"}, {"quantity": "the excess volume, in Å³/Å²", "methods_and_checks": ["DFT at 0 K in the DFT code, on the lowest form that a search with potentials found, but for any that was set aside. The parted faces keep the boundary's repeat, with no larger reconstruction, and may keep part of the boundary. This sort missed its lab check, of clean boundaries in metals. The median of three of our higher-energy boundaries stood for a polycrystal. The energies were measured hot, and ours are at 0 K. Works of separation are unchecked."], "members": [{"member": "20.1°, Σ33 (118)[1-10] symmetric tilt boundary"}, {"member": "26.5°, Σ19 (116)[1-10] symmetric tilt boundary"}, {"member": "38.9°, Σ9 (114)[1-10] symmetric tilt boundary"}, {"member": "50.5°, Σ11 (113)[1-10] symmetric tilt boundary"}, {"member": "55.9°, Σ41 (338)[1-10] symmetric tilt boundary"}, {"member": "70.5°, Σ3 (112)[1-10] symmetric tilt boundary"}, {"member": "86.6°, Σ17 (223)[1-10] symmetric tilt boundary"}, {"member": "99.4°, Σ43 (556)[1-10] symmetric tilt boundary"}, {"member": "109.5°, Σ3 (111)[1-10] symmetric tilt boundary"}, {"member": "121.0°, Σ33 (554)[1-10] symmetric tilt boundary"}, {"member": "129.5°, Σ11 (332)[1-10] symmetric tilt boundary"}, {"member": "141.1°, Σ9 (221)[1-10] symmetric tilt boundary"}, {"member": "148.4°, Σ27 (552)[1-10] symmetric tilt boundary"}, {"member": "153.5°, Σ19 (331)[1-10] symmetric tilt boundary"}]}]}